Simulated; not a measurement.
{"material": "amorphous SiO₂/largely crystalline HfO₂ with an oxide layer of 75% Ta and 25% B", "family": "dipole layers between amorphous silica and largely crystalline hafnia", "design": {"dopant": "Ta", "codopant": "B", "share": 25}, "added_cations_1e14_per_cm2": {"B": 1.81, "Ta": 5.44}, "method": "Learned potentials made this structure. NEP89 quenched the two films, and PET-MAD relaxed them, and then, with every mass set to 25 u, melted the middle of the stack at 5000 K, held it at 3200 K for 4.5 ps, cooled it to 1400 K in 9 ps and then to 100 K, and relaxed it. r²SCAN at 500 eV (PAW, Γ point, dipole correction) then relaxed it for up to 12 steps, towards 0.12 eV/Å. Atoms tagged 0 stayed where the potentials put them, and those tagged 2 moved as one body. The undoped stacks' and crystalline oxides' values were calculated beforehand in the DFT code, with the same PAW files. A threshold shift is the vacuum step of a blank, which is the same stack with a layer of HfO₂, less this stack's.", "check_against_measurements": "This method missed its check: for six elements, differences between mean shifts were 0.32 V off, where 0.25 was allowed and predicting no change gives 0.44. That supports a large change's direction, and not its size. The other quantities are unchecked.", "limits": "There is no silicon channel, gate metal or fixed charge, and the layer was put at the interface by hand. The potentials have no explicit long-range electrostatics. PET-MAD's energies favour large dipoles more than r²SCAN's do, so it probably exaggerates differences between layers. The slab's free faces can set its gap. The melt's height is fixed by an assumed volume for each oxide, which the added thickness mostly repeats.", "note": "This is one small glass. Its step scatters from glass to glass by 0.6 to 1.2 V, depending on the layer, so only the mean of many is a prediction. A state's shares are as the DFT code divides it among the atoms, and another division would give other shares.", "zero_of_the_shifts": "The blank only adds HfO₂ to HfO₂, which should shift nothing, yet its vacuum step lies 0.26 ± 0.05 V from that of the stack with no layer, for an unknown cause. So the zero of these shifts is unsure by about that much, and those from the blank were mostly more negative than the measured ones. This layer's mean shift is negative from the blank and positive from the stack with no layer, so the calculation doesn't show which way it moves a threshold.", "threshold_shift_of_all_cells_V": {"mean": -0.189, "standard_error": 0.071, "cells": 127, "mean_from_the_stack_with_no_layer": 0.075}, "r2SCAN": {"vacuum_step_hafnia_less_silica_eV": -1.664, "slab_gap_eV": 4.431, "highest_filled_state_shares": {"O": 0.95, "Si": 0.0, "Hf": 0.01, "B": 0.0, "Ta": 0.03}, "lowest_empty_state_shares": {"O": 0.35, "Si": 0.02, "Hf": 0.1, "B": 0.01, "Ta": 0.53}, "threshold_shift_V": 0.388, "largest_force_left_eV_per_angstrom": 0.088, "dopants": {"B": {"effective_coordination_number": 2.96, "oxygen_bond_angstrom": 1.369, "share_of_its_oxygens_on_Si": 0.0, "share_of_its_oxygens_on_Hf": 0.5}, "Ta": {"effective_coordination_number": 4.81, "oxygen_bond_angstrom": 1.92, "share_of_its_oxygens_on_Si": 0.26, "share_of_its_oxygens_on_Hf": 0.48}}, "Si_O_Si_bridges": 44, "oxygens_on_one_Si": 8, "O_O_bonds": 0}, "structure_from_the_learned_potentials": {"cell_angstrom": [10.5, 10.5, 29.0], "elements": "O O O O O O Si O Si Si Si O O O O O Si Si Si O O O O O O Si Si Si O O O Si O O O O Si O O O O Si O O O O Si Si O O Si Si O O Si O O O O O Si Si Si Si O O O Si O O O Si O O Hf O O Hf Hf Hf O O O Hf O O O O Hf O O O Hf O O Hf O O O O Hf O Hf O O Hf O O O O O O Hf Hf Hf O Hf Hf O O O Hf Hf O Hf O O O Hf O Hf O O O O O O O O Hf Hf O O Hf O O O O O O B Ta O Ta O O O O O Ta O Ta Ta B O O O O O Ta", "tags": "01000110010010111010110110011101111010000110111101110000110000011010101022221112112112212212212122211122122221112211111112221112121121212122221111111111111111111111111111", "positions_angstrom": [[2.609, 7.785, 8.083], [5.308, 5.047, 13.865], [5.663, 5.964, 8.3], [4.306, 8.141, 6.134], [8.296, 1.01, 5.971], [9.039, 7.169, 12.011], [9.136, 0.658, 11.964], [8.242, 5.737, 7.295], [5.286, 4.387, 8.234], [8.433, 3.401, 10.894], [10.488, 8.053, 6.248], [6.395, 3.799, 7.224], [3.267, 3.975, 12.461], [2.153, 3.563, 5.514], [5.093, 3.875, 9.745], [1.37, 9.868, 9.077], [1.927, 4.694, 11.977], [8.825, 5.439, 5.808], [1.272, 8.259, 8.901], [3.838, 4.085, 7.572], [4.992, 1.238, 10.07], [2.231, 9.122, 12.212], [0.274, 1.742, 5.804], [6.679, 9.747, 9.972], [0.996, 7.678, 10.39], [6.728, 1.001, 6.301], [0.624, 3.317, 6.049], [1.527, 7.696, 11.953], [7.909, 6.778, 9.535], [9.816, 0.287, 10.543], [6.477, 1.127, 7.929], [5.748, 0.214, 9.061], [2.154, 1.428, 12.256], [7.852, 10.161, 12.179], [5.524, 2.884, 12.199], [6.797, 8.0, 7.319], [0.599, 3.468, 9.268], [1.538, 8.068, 5.731], [9.853, 0.628, 7.999], [2.889, 5.972, 6.059], [6.051, 10.086, 5.878], [9.477, 7.38, 13.556], [1.099, 1.943, 9.445], [4.785, 4.361, 5.155], [4.429, 2.79, 14.631], [1.43, 4.308, 10.443], [4.608, 3.68, 13.3], [0.302, 0.552, 9.293], [9.567, 6.902, 5.51], [9.551, 3.646, 9.753], [6.679, 9.23, 11.501], [7.853, 6.523, 11.124], [9.976, 4.324, 5.479], [4.895, 9.647, 8.199], [7.15, 6.618, 8.112], [6.222, 2.207, 5.318], [6.692, 7.581, 11.598], [9.156, 5.908, 14.251], [7.487, 4.775, 5.045], [0.604, 3.731, 7.603], [3.409, 4.463, 6.038], [5.507, 8.925, 6.881], [6.265, 3.812, 5.604], [5.637, 2.629, 10.614], [0.54, 7.665, 13.291], [0.049, 7.833, 7.9], [7.212, 2.586, 10.234], [2.859, 7.511, 6.499], [7.901, 4.892, 11.404], [9.984, 9.557, 5.9], [5.297, 9.467, 12.311], [9.77, 0.587, 6.392], [8.863, 3.516, 21.94], [1.87, 8.767, 21.947], [7.113, 10.181, 22.426], [3.613, 1.121, 23.955], [3.873, 5.85, 16.583], [3.589, 0.647, 18.616], [1.835, 3.177, 19.823], [5.365, 2.268, 23.528], [8.918, 4.985, 18.319], [0.53, 5.49, 16.275], [3.618, 8.812, 23.906], [0.38, 5.762, 18.393], [7.184, 7.373, 19.904], [1.866, 6.045, 22.138], [7.116, 6.372, 23.95], [1.943, 9.804, 18.333], [7.115, 4.931, 22.424], [1.866, 3.517, 21.943], [2.033, 4.556, 18.371], [5.368, 3.514, 21.942], [3.614, 10.18, 22.429], [5.336, 4.669, 18.392], [8.865, 8.765, 21.944], [5.485, 1.722, 15.884], [0.116, 6.372, 23.952], [5.363, 0.794, 22.14], [7.115, 1.122, 23.95], [10.212, 10.068, 16.629], [8.828, 8.542, 19.845], [8.684, 2.249, 17.798], [8.864, 2.269, 23.526], [3.616, 3.563, 23.9], [5.244, 7.146, 18.321], [1.867, 7.516, 23.53], [1.865, 0.795, 22.139], [0.114, 1.123, 23.953], [3.617, 6.37, 23.951], [3.675, 2.129, 20.031], [0.228, 9.866, 20.264], [3.654, 4.688, 20.259], [0.115, 10.182, 22.428], [3.615, 4.931, 22.424], [0.265, 0.511, 18.487], [3.923, 7.428, 14.25], [5.4, 3.293, 19.819], [7.032, 5.967, 18.332], [7.166, 2.158, 19.969], [10.486, 7.367, 19.649], [5.64, 0.205, 14.706], [5.366, 7.517, 23.526], [1.865, 2.268, 23.528], [0.114, 8.813, 23.904], [5.352, 8.496, 19.865], [3.572, 9.858, 20.304], [7.037, 9.885, 20.332], [8.865, 0.792, 22.138], [1.879, 8.458, 19.82], [5.363, 8.766, 21.941], [7.02, 0.622, 18.644], [7.311, 10.496, 16.634], [5.366, 6.043, 22.136], [7.123, 4.669, 20.223], [7.112, 8.814, 23.9], [0.175, 4.64, 20.199], [7.115, 3.565, 23.902], [5.381, 1.907, 18.054], [0.112, 3.564, 23.899], [0.115, 4.932, 22.425], [8.866, 7.517, 23.529], [8.866, 6.044, 22.138], [7.2, 2.726, 15.975], [8.842, 3.423, 19.729], [3.627, 0.804, 16.506], [8.833, 10.165, 18.659], [0.84, 4.39, 13.23], [8.929, 2.308, 12.035], [10.443, 2.121, 19.84], [6.693, 5.846, 16.364], [2.773, 0.502, 15.493], [4.856, 9.088, 14.102], [10.182, 0.243, 13.124], [3.683, 5.929, 18.6], [2.281, 6.271, 12.02], [2.045, 7.03, 18.271], [9.474, 3.203, 15.694], [8.466, 7.776, 17.665], [1.853, 1.8, 18.305], [5.166, 6.291, 15.307], [1.649, 1.097, 15.072], [10.34, 4.622, 14.849], [8.624, 9.189, 16.395], [8.421, 2.72, 16.517], [3.111, 9.948, 14.612], [3.617, 7.301, 20.112], [6.103, 8.086, 15.14], [8.869, 8.44, 14.622], [5.324, 9.927, 18.458], [1.586, 0.165, 13.274]]}, "structure_after_r2SCAN": {"cell_angstrom": [10.5, 10.5, 29.0], "elements": "O O O O O O Si O Si Si Si O O O O O Si Si Si O O O O O O Si Si Si O O O Si O O O O Si O O O O Si O O O O Si Si O O Si Si O O Si O O O O O Si Si Si Si O O O Si O O O Si O O Hf O O Hf Hf Hf O O O Hf O O O O Hf O O O Hf O O Hf O O O O Hf O Hf O O Hf O O O O O O Hf Hf Hf O Hf Hf O O O Hf Hf O Hf O O O Hf O Hf O O O O O O O O Hf Hf O O Hf O O O O O O B Ta O Ta O O O O O Ta O Ta Ta B O O O O O Ta", "tags": "01000110010010111010110110011101111010000110111101110000110000011010101022221112112112212212212122211122122221112211111112221112121121212122221111111111111111111111111111", "positions_angstrom": [[2.609, 7.785, 8.083], [5.63, 5.2, 13.423], [5.663, 5.964, 8.3], [4.306, 8.141, 6.134], [8.296, 1.01, 5.971], [9.31, 7.063, 11.799], [9.232, 0.689, 11.951], [8.242, 5.737, 7.295], [5.286, 4.387, 8.234], [8.574, 3.413, 10.878], [10.488, 8.053, 6.248], [6.395, 3.799, 7.224], [3.62, 3.928, 12.174], [2.153, 3.563, 5.514], [5.198, 3.794, 9.716], [1.384, 9.852, 9.056], [2.309, 4.698, 11.684], [8.825, 5.439, 5.808], [1.281, 8.25, 8.882], [3.838, 4.085, 7.572], [5.195, 1.16, 10.132], [2.341, 9.102, 12.094], [0.274, 1.742, 5.804], [6.865, 9.66, 9.843], [1.077, 7.616, 10.347], [6.728, 1.001, 6.301], [0.624, 3.317, 6.049], [1.783, 7.617, 11.824], [7.928, 6.781, 9.505], [9.902, 0.346, 10.529], [6.477, 1.127, 7.929], [5.841, 0.146, 9.047], [2.195, 1.41, 11.957], [7.945, 10.194, 12.119], [5.898, 2.848, 12.103], [6.797, 8.0, 7.319], [0.764, 3.466, 9.223], [1.538, 8.068, 5.731], [9.853, 0.628, 7.999], [2.889, 5.972, 6.059], [6.051, 10.086, 5.878], [9.766, 7.151, 13.337], [1.2, 1.923, 9.352], [4.785, 4.361, 5.155], [4.783, 3.013, 14.465], [1.789, 4.324, 10.178], [4.953, 3.765, 13.055], [0.354, 0.563, 9.252], [9.567, 6.902, 5.51], [9.805, 3.723, 9.895], [6.852, 9.216, 11.397], [7.994, 6.49, 11.074], [9.976, 4.324, 5.479], [4.895, 9.647, 8.199], [7.15, 6.618, 8.112], [6.222, 2.207, 5.318], [6.934, 7.592, 11.654], [9.423, 5.67, 13.982], [7.487, 4.775, 5.045], [0.604, 3.731, 7.603], [3.409, 4.463, 6.038], [5.507, 8.925, 6.881], [6.265, 3.812, 5.604], [5.883, 2.576, 10.516], [0.846, 7.367, 13.158], [0.049, 7.833, 7.9], [7.44, 2.602, 10.056], [2.859, 7.511, 6.499], [7.964, 4.874, 11.359], [9.984, 9.557, 5.9], [5.384, 9.439, 12.047], [9.77, 0.587, 6.392], [9.285, 3.32, 21.469], [2.292, 8.57, 21.476], [7.536, 9.984, 21.954], [4.036, 0.924, 23.483], [4.224, 5.7, 16.174], [4.001, 0.512, 18.196], [2.246, 3.027, 19.371], [5.787, 2.071, 23.057], [9.317, 4.8, 17.85], [0.924, 5.395, 15.867], [4.041, 8.616, 23.434], [0.777, 5.619, 17.953], [7.579, 7.191, 19.445], [2.289, 5.849, 21.666], [7.538, 6.175, 23.478], [2.367, 9.67, 17.871], [7.537, 4.734, 21.952], [2.288, 3.321, 21.471], [2.436, 4.414, 17.923], [5.79, 3.318, 21.47], [4.037, 9.983, 21.957], [5.756, 4.526, 17.93], [9.287, 8.568, 21.472], [5.856, 1.779, 15.525], [0.539, 6.175, 23.48], [5.786, 0.597, 21.668], [7.538, 0.926, 23.478], [10.682, 9.979, 16.152], [9.232, 8.347, 19.374], [9.172, 2.024, 17.384], [9.286, 2.072, 23.054], [4.039, 3.366, 23.428], [5.645, 7.013, 17.842], [2.29, 7.32, 23.058], [2.288, 0.598, 21.668], [0.537, 0.926, 23.481], [4.039, 6.173, 23.479], [4.093, 1.975, 19.594], [0.628, 9.698, 19.786], [4.073, 4.514, 19.792], [0.538, 9.985, 21.956], [4.038, 4.734, 21.952], [0.672, 0.38, 18.034], [4.107, 7.459, 14.024], [5.833, 3.142, 19.359], [7.443, 5.814, 17.854], [7.603, 1.985, 19.523], [10.902, 7.197, 19.231], [5.855, 0.277, 14.337], [5.788, 7.321, 23.054], [2.288, 2.071, 23.056], [0.537, 8.616, 23.432], [5.765, 8.339, 19.382], [3.992, 9.68, 19.84], [7.47, 9.707, 19.849], [9.288, 0.595, 21.666], [2.287, 8.307, 19.345], [5.786, 8.569, 21.469], [7.442, 0.469, 18.188], [7.727, 10.393, 16.179], [5.788, 5.846, 21.664], [7.538, 4.492, 19.76], [7.535, 8.617, 23.428], [0.584, 4.472, 19.741], [7.538, 3.368, 23.43], [5.822, 1.784, 17.664], [0.535, 3.368, 23.427], [0.537, 4.736, 21.953], [9.288, 7.321, 23.057], [9.288, 5.848, 21.666], [7.644, 2.648, 15.643], [9.264, 3.248, 19.28], [3.989, 0.907, 16.14], [9.245, 9.953, 18.145], [1.191, 4.343, 12.863], [8.99, 2.326, 12.054], [10.859, 1.955, 19.425], [7.049, 5.8, 15.898], [3.073, 0.644, 15.179], [5.009, 9.128, 13.858], [10.3, 0.252, 13.093], [4.079, 5.772, 18.16], [2.69, 6.276, 11.742], [2.436, 6.885, 17.833], [9.945, 2.976, 15.304], [8.918, 7.603, 17.26], [2.251, 1.654, 17.891], [5.481, 6.328, 14.95], [1.991, 1.32, 14.767], [10.728, 4.46, 14.492], [9.062, 9.105, 16.055], [8.89, 2.541, 16.12], [3.281, 10.005, 14.378], [4.034, 7.136, 19.651], [6.308, 8.152, 14.853], [9.152, 8.25, 14.337], [5.733, 9.795, 17.986], [1.718, 0.206, 13.08]]}, "run_times": ["melt and quench of 2 cells with the learned potential PET-MAD, 64 runs (170 atoms): 2,229 to 7,857 s each on 4 vCPUs (AMD EPYC, Intel Xeon).", "r²SCAN relaxation, 128 runs (170 atoms): 117 to 1,176 s each on 16 vCPUs (AMD EPYC, Intel Xeon).", "HSE06 single point, 4 runs (170 atoms): 427 to 1,407 s each on 16 vCPUs (AMD EPYC, Intel Xeon)."]}